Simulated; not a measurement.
{"formula": "SrMg(SO4)2", "space_group": "R-3", "property": "Seebeck coefficient against doping and temperature", "of": {"carriers": "electrons"}, "method": {"name": "Boltzmann equation at a constant relaxation time, on r²SCAN's bands with spin–orbit coupling", "program": "The DFT code and BoltzTraP2 26.3.1", "known_error": "In our only tests with gaps over 1 eV in r²SCAN, on three oxides and TiCoSb, whose gaps reach 2.2 eV, it fell short of all 14 measured coefficients, typically by a third."}, "notes": ["BoltzTraP2 interpolated the bands from 106 k-points that symmetry leaves distinct, and misses further points near the edges by about 2 meV.", "Each mass is that of one parabolic band with as many electrons and the same conductivity or Seebeck coefficient.", "The values without an axis are for grains of all orientations side by side.", "While one sign of carrier conducts, the coefficient depends on how the relaxation time changes with energy, and not on its length. The second set of values has scattering in proportion to the density of states, which in doped crystals missed measurements by more, nearly always falling short, and sometimes had the wrong sign.", "Doping only moves the Fermi level in the static crystal's bands, which is crude at 10²¹ per cm³. Phonon drag and polarons are left out, and whether the crystal can be so doped or so heated isn't calculated.", "The remaining notes are on the crystal's structure and ground state.", "The gap in r²SCAN is typically 20 to 30% too narrow, by our tests."], "caution": "Some of these results are doubtful; see the notes after them.", "values": {"net_doping_per_cm3": [1e+18, 1e+19, 1e+20, 1e+21], "seebeck_coefficient_microvolt_per_K": {"300 K": [-402, -211, -66, null], "600 K": [-490, -295, -122, null], "900 K": [-546, -350, -168, null]}, "seebeck_coefficient_with_scattering_by_density_of_states_microvolt_per_K": {"300 K": [-353, -169, -42, null], "600 K": [-443, -249, -84, null], "900 K": [-493, -297, -118, null]}, "seebeck_coefficient_by_axis_microvolt_per_K": {"a": {"300 K": [-402, -211, -65, null], "600 K": [-490, -295, -121, null], "900 K": [-547, -350, -169, null]}, "c": {"300 K": [-401, -210, -67, null], "600 K": [-491, -295, -122, null], "900 K": [-546, -350, -168, null]}}, "conductivity_over_relaxation_time_1e18_per_ohm_m_s": {"300 K": [0.057, 0.57, 5.5, null], "600 K": [0.056, 0.56, 5.4, null], "900 K": [0.054, 0.54, 5.2, null]}, "conductivity_over_relaxation_time_by_axis_1e18_per_ohm_m_s": {"a": {"300 K": [0.059, 0.59, 5.7, null], "600 K": [0.058, 0.57, 5.5, null], "900 K": [0.056, 0.55, 5.4, null]}, "c": {"300 K": [0.053, 0.53, 5.1, null], "600 K": [0.052, 0.52, 5.0, null], "900 K": [0.05, 0.5, 4.9, null]}}, "fermi_level_above_the_conduction_band_bottom_eV": {"300 K": [-0.06, 0.01, 0.15, null], "600 K": [-0.17, -0.04, 0.14, null], "900 K": [-0.3, -0.11, 0.11, null]}, "conductivity_mass_in_electron_masses": {"300 K": [0.49, 0.5, 0.51, null], "600 K": [0.51, 0.51, 0.52, null], "900 K": [0.52, 0.52, 0.54, null]}, "seebeck_mass_in_electron_masses": {"300 K": [0.49, 0.49, 0.49, null], "600 K": [0.49, 0.49, 0.49, null], "900 K": [0.5, 0.5, 0.52, null]}, "highest_power_factor_over_relaxation_time_1e10_W_per_m_K2_s": {"300 K": 2.9, "600 K": 10, "900 K": 23}, "doping_at_that_power_factor_per_cm3": {"300 K": 3e+19, "600 K": 7e+20, "900 K": 9e+20}, "seebeck_coefficient_at_that_power_factor_microvolt_per_K": {"300 K": -138, "600 K": -56, "900 K": -82}, "with_a_coefficient_of_at_least_100_microvolt_per_K": {"highest_power_factor_over_relaxation_time_1e10_W_per_m_K2_s": {"600 K": 8.0, "900 K": 17}, "doping_at_that_power_factor_per_cm3": {"600 K": 9e+19, "900 K": 4e+20}, "seebeck_coefficient_at_that_power_factor_microvolt_per_K": {"600 K": -131, "900 K": -101}}, "gap_of_these_bands_eV": 7.06}, "structure": {"cell": {"a": 4.794, "c": 21.244}, "sites": [["Sr", "3a", 0, 0, 0], ["Mg", "3b", 0, 0, 0.5], ["S", "6c", 0, 0, 0.2467], ["O", "6c", 0, 0, 0.3166], ["O", "18f", 0.0113, 0.2988, 0.2255]], "relaxed_in": "r²SCAN", "starting_structure": "a calculated one from the Alexandria database"}, "ground_state": {"method": "r²SCAN", "program": "dft", "energy_above_hull_meV_per_atom": 20, "magnetic_order": "none"}, "notes_on_the_results": {"notes": ["The bands have a gap of 7.06 eV, against a gap of 7.07 eV without spin–orbit coupling.", "Within 0.3 eV of their bottom, the conduction bands have minima at Γ (one valley).", "A null Seebeck coefficient at one doping is where the Fermi level would lie over 0.5 eV beyond the gap, which wasn't calculated.", "The highest power factor is sought among the dopings of 10¹⁷ to 10²¹ per cm³ that give the coefficient the carriers' own sign, and leave the Fermi level within 0.5 eV of the gap. At 600 and 900 K it is still rising at one of those limits. At 600 and 900 K its coefficient is under 100 μV/K in size, so the carriers' own conduction of heat would leave a poor thermoelectric."]}, "run_times": {"this_property": ["r²SCAN+SOC single point with band energies, 3 runs (12 atoms, 81 k-points): from 5 s (bands at 8 k-points) to 18 s (bands at 74 k-points) on 16 vCPUs, summing to 35 s.", "BoltzTraP2, band interpolation and Boltzmann transport (12 atoms, 8 bands, 106 irreducible k-points): 6 s on 4 vCPUs (Intel Xeon).", "BoltzTraP2, band interpolation and search for valleys (12 atoms, 8 bands, 106 irreducible k-points): 3 s on 4 vCPUs (Intel Xeon).", "Together these used 9.9 vCPU-minutes."]}}